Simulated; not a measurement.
{"formula": "C24H18N6O2", "space_group": "P-1", "property": "effective masses", "method": {"name": "r²SCAN+rVV10 without spin–orbit coupling or phonons, as the bare bands' conductivity masses, averaged over each edge's carriers at 300 K", "program": "The DFT code and BoltzTraP2 26.3.1"}, "notes": ["A carrier's mass is the harmonic mean over directions.", "The distance to the next band is the least at one k-point, among the states within 0.1 eV of the edge.", "Values are capped at 50 mₑ. A heavier mass is only rough, and the interpolation's noise can make it far too light.", "Coordinates of k are in the reciprocal axes of the conventional cell."], "caution": "The crystal's structure or ground state is in some doubt; see the notes after the results.", "values": {"electron_mass_mₑ": 3.9, "electron_masses_by_direction_mₑ": {"at 8° from [110]": 1.9, "at 19° from [1−10]": 4.4, "normal to the ab plane": "over 50"}, "electron_density_of_states_mass_mₑ": 4.0, "effective_density_of_conduction_states_at_300_K_per_cm3": 2e+20, "conduction_bottom_at": "zone-boundary point k = (0.5, 0, 0.5)", "distance_to_the_next_conduction_band_eV": 1.48, "hole_mass_mₑ": 3.7, "hole_masses_by_direction_mₑ": {"at 21° from [1−10]": 1.9, "at 29° from [111]": 5.1, "at 8° from [11−1]": 11}, "hole_density_of_states_mass_mₑ": 3.5, "effective_density_of_valence_states_at_300_K_per_cm3": 1.6e+20, "valence_top_at": "zone-boundary point k = (0, 0.5, 0.5)", "distance_to_the_next_valence_band_eV": 0.03}, "structure": {"cell": {"a": 5.425, "b": 6.58, "c": 13.503, "alpha": 81.55, "beta": 80.84, "gamma": 72.37}, "sites": [["C", "2i", 0.0298, 0.1921, 0.0721], ["C", "2i", 0.0606, 0.4631, 0.8162], ["C", "2i", 0.0953, 0.2839, 0.7549], ["C", "2i", 0.1776, 0.3778, 0.1808], ["C", "2i", 0.2075, 0.646, 0.9273], ["C", "2i", 0.2234, 0.2064, 0.1254], ["C", "2i", 0.2226, 0.2059, 0.4438], ["C", "2i", 0.2521, 0.4752, 0.8718], ["C", "2i", 0.301, 0.8546, 0.6679], ["C", "2i", 0.3187, 0.028, 0.391], ["C", "2i", 0.3731, 0.3453, 0.4388], ["C", "2i", 0.4371, 0.005, 0.666], ["H", "2i", 0.0329, 0.2369, 0.488], ["H", "2i", 0.1133, 0.8724, 0.7126], ["H", "2i", 0.2073, 0.9163, 0.3913], ["H", "2i", 0.3241, 0.3905, 0.2235], ["H", "2i", 0.306, 0.4836, 0.4815], ["H", "2i", 0.3522, 0.6567, 0.9713], ["H", "2i", 0.4073, 0.0811, 0.1222], ["H", "2i", 0.4354, 0.3488, 0.8733], ["H", "2i", 0.4847, 0.2547, 0.7276], ["O", "2i", 0.0922, 0.7657, 0.2641], ["N", "2i", 0.0936, 0.0114, 0.0187], ["N", "2i", 0.348, 0.1814, 0.7222], ["N", "2i", 0.3942, 0.6834, 0.6163]], "relaxed_in": "r²SCAN+rVV10", "starting_structure": "a measured one from the Crystallography Open Database"}, "ground_state": {"method": "r²SCAN+rVV10", "program": "dft", "energy_above_hull_meV_per_atom": 236, "magnetic_order": "none"}, "notes_on_the_results": {"notes": ["Electrons, whose edge lies at the zone-boundary point k = (0.5, 0, 0.5): 1.88 mₑ at 8° from [110], 4.40 at 19° from [1−10] and 390 normal to the ab plane, with a harmonic mean of 3.95. Their density-of-states mass, with all bands and valleys, is 4.00 mₑ. At the edge's own wavevector, the next band lies 1.54 eV higher. Among the states within 0.1 eV of the edge, that vertical distance falls to about 1.48 eV.", "The remaining notes are on the crystal's structure and ground state.", "Its volume ends 6% smaller than in the measured structure from which it began. The calculation leaves out thermal and zero-point expansion.", "In our tests on crystals of molecules, so narrow a gap in r²SCAN+rVV10 was typically 25 to 40% narrower than HSE06's, which may itself be too narrow."], "on_the_method": {"known_error": "We have no test on crystals of molecules or on bands as narrow as its electrons' and holes', whose masses depend strongly on the functional, and whose real carriers often hop as small polarons."}}, "run_times": {"this_property": ["r²SCAN+rVV10 single point with band energies, 5 runs (50 atoms, 24 k-points): from 16 s (bands at 94 k-points) to 47 s (bands at 320 k-points) on 16 vCPUs, summing to 2.4 min.", "BoltzTraP2, band interpolation and Boltzmann transport (50 atoms, 5 bands, 413 irreducible k-points): 6 s on 4 vCPUs (Intel Xeon).", "Together these used 38 vCPU-minutes."]}}